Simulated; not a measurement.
{"series": "Loss of Me from InMeₙ(NH2)₃₋ₙ as a radical, in the gas", "what_changes": "the number of Me ligands, n", "about": "These values are gathered from the members' own records, and the series may have further members that aren't given here. A pair of members is compared in the methods that have both. The methods disagree on it if two put it in opposite orders, each by more than any stated margin, and it's otherwise too close to tell if one is within that margin. Signs are counted likewise. A percentage is null where the mean size is within the margin. Agreement between methods doesn't show that they're right.", "quantities": [{"quantity": "the reaction's enthalpy at 298 K, in kJ/mol", "methods_and_checks": ["Single points, in Gaussian bases, on PBE0-D3(BJ) structures, with shared vibrational and spin–orbit terms. CCSD(T) is in a triple-zeta basis, with MP2's correction to quadruple zeta. A member may never have been made. The check that follows covers only the members that are marked as within it. On 36 measured main-group bond enthalpies (nearly all to H, halogens or alkyls, and none of them to Ga or In), ωB97M-V is off by a mean of 10 kJ/mol (3.1%), and passes the marks that were set beforehand."], "members": [{"member": "InMe(NH2)2", "ωB97M-V": 273.1, "PBE0-D3(BJ)": 257.4, "r²SCAN-D4": 236.0, "ωB97M(2)": 273.3, "CCSD(T)": 268.2}, {"member": "InMe2(NH2)", "ωB97M-V": 272.8, "PBE0-D3(BJ)": 259.0, "r²SCAN-D4": 240.3, "ωB97M(2)": 272.6, "CCSD(T)": 267.9}, {"member": "InMe3", "ωB97M-V": 269.9, "PBE0-D3(BJ)": 256.8, "r²SCAN-D4": 239.1, "ωB97M(2)": 270.3, "CCSD(T)": 265.6}], "agreement": {"margin": 4.0, "all methods": {"on_each_member's_sign": {"agree": 3, "disagree": 0}, "on_each_pair's_order": {"agree": 0, "disagree": 0, "too_close_to_tell": 3}}, "PBE0-D3(BJ) against ωB97M-V": {"on_each_member's_sign": {"agree": 3, "disagree": 0}, "on_each_pair's_order": {"agree": 0, "disagree": 0, "too_close_to_tell": 3}, "mean_difference": -14.2, "mean_absolute_difference_as_percent_of_the_mean_size": 5.2, "mean_absolute_difference_in_changes_between_members_as_percent_of_their_mean_size": null}, "r²SCAN-D4 against ωB97M-V": {"on_each_member's_sign": {"agree": 3, "disagree": 0}, "on_each_pair's_order": {"agree": 0, "disagree": 0, "too_close_to_tell": 3}, "mean_difference": -33.5, "mean_absolute_difference_as_percent_of_the_mean_size": 12.3, "mean_absolute_difference_in_changes_between_members_as_percent_of_their_mean_size": null}, "ωB97M(2) against ωB97M-V": {"on_each_member's_sign": {"agree": 3, "disagree": 0}, "on_each_pair's_order": {"agree": 0, "disagree": 0, "too_close_to_tell": 3}, "mean_difference": 0.133, "mean_absolute_difference_as_percent_of_the_mean_size": 0.1, "mean_absolute_difference_in_changes_between_members_as_percent_of_their_mean_size": null}, "CCSD(T) against ωB97M-V": {"on_each_member's_sign": {"agree": 3, "disagree": 0}, "on_each_pair's_order": {"agree": 0, "disagree": 0, "too_close_to_tell": 3}, "mean_difference": -4.7, "mean_absolute_difference_as_percent_of_the_mean_size": 1.7, "mean_absolute_difference_in_changes_between_members_as_percent_of_their_mean_size": null}}}, {"quantity": "the length of the bond that breaks, in Å", "methods_and_checks": ["Relaxed in PBE0-D3(BJ), in the DFT code. On 33 measured gas-phase bond lengths, PBE0-D3(BJ) is off by a mean of 0.009 Å (0.5%), and passes the marks that were set beforehand."], "members": [{"member": "InMe(NH2)2", "PBE0-D3(BJ)": 2.139}, {"member": "InMe2(NH2)", "PBE0-D3(BJ)": 2.149}, {"member": "InMe3", "PBE0-D3(BJ)": 2.166}]}]}